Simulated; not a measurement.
{"formula": "CoScCl6", "space_group": "C2", "property": "magnetic ground state among collinear orders", "method": {"name": "r²SCAN+U+rVV10 (U = 2.3 eV on Co)", "program": "dft", "known_error": "On oxides and halides with a U in our tests, it told rightly whether a magnet has a net moment or is an antiferromagnet in 158 of 184, missed measured ordered moments by 0.3 μB on average, and gave an order to 10 of 11 that really have none. Its competing phases and elements may have used any of our builds. Put on one zero, their energies agreed within 0.13 meV per atom in nine of ten, but about one magnetic run in fifty ended in another state."}, "notes": ["In a compound of low-spin Fe, Co or Ni without moments, the gap in r²SCAN+U+rVV10 can be too wide as well as too narrow."], "structure": {"cell": {"a": 6.061, "b": 10.476, "c": 6.095, "beta": 108.96}, "sites": [["Co", "2a", 0, 0, 0], ["Sc", "2a", 0, 0.667, 0], ["Cl", "4c", 0.2205, 0.8469, 0.2342], ["Cl", "4c", 0.2286, 0.0032, 0.7712], ["Cl", "4c", 0.2318, 0.15, 0.2319]], "relaxed_in": "r²SCAN+U+rVV10 (U = 2.3 eV on Co)", "starting_structure": "a calculated one from the Open Quantum Materials Database"}, "values": {"magnetic_order": "none", "kind_of_order_is_decided_in_this_method": true, "net_moment_μB_per_formula_unit": 0.0}, "ground_state": {"method": "r²SCAN+U+rVV10", "program": "dft", "energy_above_hull_meV_per_atom": 69}, "notes_on_the_results": {"notes": ["This is the lowest state found from five collinear starts. With the two compared states relaxed and with the full k-points, this state lies 66 meV per Co below parallel spins. Of the final runs with clear moments, the lowest is antiferromagnetic, with moments of up to 3.0 μB, and lies 63 meV per Co above the ground state.", "A run that starts from free atoms' orbitals, with high parallel spins, ends instead in another insulating state with moments of 2.9 μB. That lies 72 meV per atom above the lowest state that a search of the orbitals finds, with both on a starting guess that a learned potential had relaxed and DFT hadn't."]}}